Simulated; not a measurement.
{"property": "capture of carriers at a defect's level", "host": "4H-SiC", "formula": "SiC", "space_group": "P6_3mc", "defect": "an interstitial Ni", "symbol": "Ni_i", "level": "(+1/0)", "series": ["Capture at the levels of Ni_i in 4H-SiC", "Capture at the (+1/0) level of Ni_i in 4H-SiC, alone and with a neighbouring defect", "Capture at the (+1/0) level of interstitials in 4H-SiC", "Capture at the (+1/0) level of interstitial Ni, in several hosts"], "method": "Every value is calculated by DFT, and not measured, in our plane-wave PAW DFT code. Each is under its method's name: the screened hybrid HSE06; DD-r²SCAN, which is r²SCAN with a share of 1/ε∞ = 0.151 of unscreened exact exchange; the middle-range hybrid HISS; or plain r²SCAN, whose gap is too narrow. The cell has 160 sites, on r²SCAN's lattice, with a shifted 2×2×2 k-mesh and smooth cutoffs centred on 390 eV (HSE06 and HISS) and 480 eV (DD-r²SCAN and r²SCAN). Each charge's start came from a search of many sites, shapes and spins in r²SCAN and HSE06. HSE06 relaxed those starts. To find two states that a downhill path joins, one charge's structure is then given the other charge and relaxed. Each method relaxed both states at those spins, and followed each along the line through the minima, with closed shells kept unpolarised. Lower electronic states were searched for at both minima's structures, and not at the other points. The points take a looser SCF tolerance than the default, which moved a test's energy by under 0.2 meV. Where the carrier leaves its orbital on the defect, the difference of the two curves is extended as a straight line. Levels have Kumagai and Oba's correction (Phys. Rev. B 89, 195205), and count from that method's own band edges. The ions beyond the cell are added, as a second vibration that a point charge displaces, to the relaxation energies, Huang–Rhys factors, light, barriers and cross-sections. Cross-sections follow Alkauskas, Yan and Van de Walle (Phys. Rev. B 90, 075202), on each method's anharmonic curves. All take HSE06's electron–phonon coupling with the bands within 26 meV of the edge, uncorrected for the cell's charge, and a point charge's Sommerfeld factor at HSE06's harmonic mean mass. That analysis is by our own code. There is no spin–orbit coupling, dispersion term, vibrational entropy or narrowing of the gap by vibrations.", "lab_check": {"result": "This kind missed most of the marks that were set before it was compared with measurements. Only its levels passed. The figures are HSE06's, mostly for Si, Ge and GaN, and no gate oxide or silicon nitride was checked.", "levels": "Passed in HSE06 and DD-r²SCAN, and missed in the other two. 55 of 57 were found, and missed by 0.13 eV on average (10% of the gap), and by up to 0.67. DD-r²SCAN's missed by 0.13, HISS's by 0.18 and r²SCAN's by 0.28. Differences within a host missed by 0.14 eV, which is 90% of their mean size, though those over 0.2 eV had the right sign in 93% of pairs. The only three in oxides (Ga₂O₃ and ZnO) were all about 0.4 eV too shallow (34 to 71% of their depth). HSE06's gaps of GaN and AlN are 8% too narrow, and the other hybrids' 5 to 16% too wide. Oxides' gaps may be further off.", "relaxation_energies": "Missed. 20 were too large by 0.17 eV on average (53% of the measured mean), as an offset and not a factor, and the other hybrids' were larger still. In GaN about 0.07 eV of that comes from how the measured ones are defined. Changes within a host were good to 28%, and those over 0.1 eV had the right sign in 96% of pairs. Ten phonon energies were 37% too low, largely as they leave out the ions beyond the cell.", "light": "Missed. All 16 energies were too low, by 0.45 eV on average (17%; DD-r²SCAN's missed by 12% and HISS's by 11%) and by up to 1.3 in ZnO, though changes over 0.2 eV within a host all had the right sign. Ten widths in GaN were within 11% on average, but their order was unreliable.", "cross_sections": "Missed badly. 30 of 44 got a value. The 16 that release under three times their relaxation energy were off by a median factor of 10, and by up to 10⁵. The other 14 were off by a median factor of about 6,000, and by up to 10¹⁰ or more, nearly all too low, as were all 7 at attractive centres.", "barriers": "Missed. The cross-sections' own had a value for only 11, which missed by 0.02 eV on average, or as much as their size. Of the 16 classical barriers on the curves, 8 were under 0.1 eV, and the rest were 0.12 to 2.3 eV. So a high barrier or a small cross-section here doesn't show that the real capture is slow."}, "known_error": "A random sample, of 69 levels of 25 defects, was repeated in HSE06 in a cell about twice as large, at one k-point. In gaps over 2 eV the levels moved by 0.3% of the gap on average, the relaxation energies by 1.5% of their mean and the barriers by 5% of theirs. In narrower gaps those were 1.3%, 7% and 27%, the last mostly in a few cases. Cross-sections typically moved under twofold, but at worst by over 10⁵ (in Ge). By the later, fuller set of those repeats, about one in nine distances between the minima, and one in seven Huang–Rhys factors, moved by 10% or more. Searching 26 crossings in all coordinates changed their barriers by about 20% of their mean, and lowered 5 by over 0.1 eV. In a small cell, VASP's HSE06 repeated 172 sums of the two relaxation energies to 0.3% of their mean in the wider gaps, and to 0.5% in the narrower. In one more it ended in another electronic state, and was 55% higher. A barrier that rests on an extended curve is rough. Searching 47 defects again, with three times the random moves, found a state that was over 0.1 eV lower at 5 of their 154 stable charges (3%), all in oxides.", "definitions": "Q is the mass-weighted distance along the straight line from the higher charge's minimum (x = 0) to the lower's (x = 1). A charge's relaxation energy is its energy at the other's structure above its own minimum. Its phonon energy is from the cell's curvature along Q about that minimum, and its Huang–Rhys factor counts the phonons in its relaxation. A barrier on the curves is the least classical energy at which the two states meet, with the carrier at its band's edge. Tunnelling or a crossing off the line can make a real activation energy far lower, and a repulsive centre's field adds to it. Marcus's is (released − λ)²/4λ, for the mean relaxation energy λ, where the two are within twofold. A capture is inverted if it releases more than the final charge's relaxation energy. Light's energies are vertical ones, between the level and that band's edge. They're given where they lie in the gap and both charges keep the carrier on the defect, and don't show that it glows. A width is at half height, for a Gaussian. It takes one vibration along the line for all those in the cell, and so is narrower than they would give wherever soft and stiff ones both take part. A cross-section is for direct capture by many phonons alone, into one final structure, and is the coefficient over √(3kT/m), with the density-of-states mass. It leaves out capture through excited or hydrogen-like states, other vibrations, Auger capture and light, so a real one can be far larger. The carrier is taken to be in its band, though many oxides trap holes by themselves. A host's atom between the sites, with an empty site beside it, has sometimes just swung aside by about 1 Å, with its bonds whole. A small v is a vacancy.", "notes_with_values_in_HSE06_unless_they_name_another_method": ["Some of these results are doubtful; see the notes after them."], "band_gap_eV": {"HSE06": 3.14, "DD-r²SCAN": 3.5, "HISS": 3.68, "r²SCAN": 2.61}, "level_above_valence_band_eV": {"HSE06": 0.7, "DD-r²SCAN": 0.82, "HISS": 1.07, "r²SCAN": 0.22}, "distance_between_the_minima_u½Å": {"HSE06": 1.24, "DD-r²SCAN": 1.3, "HISS": 1.26, "r²SCAN": 1.2}, "longest_move_of_an_atom_Å": {"HSE06": 0.13, "DD-r²SCAN": 0.13, "HISS": 0.12, "r²SCAN": 0.13}, "part_of_each_relaxation_energy_from_ions_beyond_the_cell_eV": 0.09, "states": [{"charge": 1, "net_spin_μB": 1, "structure_in_HSE06": "One Ni lies between the sites, with 4 C at 1.89 to 2.07 Å and 6 Si at 2.22 to 2.38 Å.", "relaxation_energy_eV": {"HSE06": 0.38, "DD-r²SCAN": 0.38, "HISS": 0.44, "r²SCAN": 0.26}, "phonon_energy_meV": {"HSE06": 40, "DD-r²SCAN": 39, "HISS": 43, "r²SCAN": 34}, "Huang_Rhys_factor": {"HSE06": 8.1, "DD-r²SCAN": 8.4, "HISS": 8.8, "r²SCAN": 5.8}}, {"charge": 0, "net_spin_μB": 0, "structure_in_HSE06": "One Ni lies between the sites, with 4 C at 1.98 to 1.99 Å and 6 Si at 2.25 to 2.26 Å.", "relaxation_energy_eV": {"HSE06": 0.44, "DD-r²SCAN": 0.45, "HISS": 0.48, "r²SCAN": 0.37}, "phonon_energy_meV": {"HSE06": 45, "DD-r²SCAN": 44, "HISS": 47, "r²SCAN": 42}, "Huang_Rhys_factor": {"HSE06": 8.4, "DD-r²SCAN": 8.9, "HISS": 9.0, "r²SCAN": 7.4}}], "electron_capture": {"reaction": "Ni_i(+1) + e⁻ → Ni_i(0)", "centre": "attractive", "energy_released_eV": {"HSE06": 2.44, "DD-r²SCAN": 2.68, "HISS": 2.61, "r²SCAN": 2.39}, "barrier_on_the_curves_eV": {"DD-r²SCAN": "over 2.5", "HISS": "over 2.5", "r²SCAN": "over 2.5"}, "Marcus's_barrier_eV": {"HSE06": "over 2.5", "DD-r²SCAN": "over 2.5", "HISS": "over 2.5", "r²SCAN": "over 2.5"}, "emitted_light_eV": {"HSE06": 2.0, "DD-r²SCAN": 2.23, "HISS": 2.13, "r²SCAN": 2.02}, "its_width_at_0_K_eV": {"HSE06": 0.38, "DD-r²SCAN": 0.38, "HISS": 0.39, "r²SCAN": 0.36}, "absorbed_light_that_frees_the_carrier_eV": {"HSE06": 2.82, "DD-r²SCAN": 3.06, "HISS": 3.05}, "doubts_on_the_cross_section": "In HSE06 the capture releases over three times its relaxation energy, where one vibration gives far too little, and other routes usually take over. An attractive centre often captures much faster through its hydrogen-like states.", "direct_multiphonon_cross_section_at_300_K_cm²": {"HSE06": "under 1e-24", "DD-r²SCAN": "under 1e-24", "HISS": "under 1e-24", "r²SCAN": "under 1e-24"}, "in_HSE06": {"coupling_eV_per_u½Å": 0.042, "coupling_taken_at": "Ni_i(+1)", "Sommerfeld_factor_at_300_K": 9.5}}, "hole_capture": {"reaction": "Ni_i(0) + h⁺ → Ni_i(+1)", "centre": "neutral", "energy_released_eV": {"HSE06": 0.7, "DD-r²SCAN": 0.82, "HISS": 1.07, "r²SCAN": 0.22}, "barrier_rests_on_an_extended_curve_in": "HSE06, DD-r²SCAN and HISS", "barrier_on_the_curves_eV": {"HSE06": 0.07, "r²SCAN": 0.0}, "Marcus's_barrier_eV": {"HSE06": 0.05, "DD-r²SCAN": 0.1, "HISS": 0.21, "r²SCAN": 0.01}, "emitted_light_eV": {"HSE06": 0.32, "DD-r²SCAN": 0.44, "HISS": 0.63}, "its_width_at_0_K_eV": {"DD-r²SCAN": 0.32}, "absorbed_light_that_frees_the_carrier_eV": {"HSE06": 1.14, "DD-r²SCAN": 1.27, "HISS": 1.55, "r²SCAN": 0.59}, "doubts_on_the_cross_section": "A value over 2.6e-14 cm² passes what s-wave scattering allows at 300 K, so it only shows that the capture is very fast.", "direct_multiphonon_cross_section_at_300_K_cm²": {"HSE06": 6e-15, "DD-r²SCAN": 1.3e-15, "HISS": 3.2e-16, "r²SCAN": 2.7e-14}, "its_range_among_the_hybrids_in_decades": 1.3, "in_HSE06": {"coupling_eV_per_u½Å": 0.057, "coupling_taken_at": "Ni_i(+1)", "Sommerfeld_factor_at_300_K": 1.0, "coefficient_at_300_K_cm³_per_s": 5.5e-08, "cross_section_cm²": {"150 K": 6.9e-15, "450 K": 6e-15}, "its_activation_energy_near_300_K_eV": 0.0}}, "agreement_between_methods": {"the_level_lies": {"in the gap's lower half": "HSE06, DD-r²SCAN, HISS and r²SCAN"}, "the_lower_barrier_on_the_curves_is": {"the hole's": "HSE06, DD-r²SCAN, HISS and r²SCAN"}, "the_electron's_capture_is": {"inverted": "HSE06, DD-r²SCAN, HISS and r²SCAN"}, "the_hole's_capture_is": {"inverted": "HSE06, DD-r²SCAN and HISS", "not inverted": "r²SCAN"}, "range_of_λ_among_the_hybrids_as_percent_of_its_mean": 11}, "atoms_in_HSE06": {"orbital_that_takes_the_carrier": "By Löwdin's projections at x = 0.5 and one k-point, which can make like atoms differ, it has 55% on Ni1 (mostly d) and 12% on C1 (mostly p), and 3% on the half of the atoms that is furthest from the defect.", "bonds_and_near_distances_that_change_most_Å_from_+1_to_0": ["Si6–Ni1 2.376 → 2.263", "Si5–Ni1 2.373 → 2.263", "Si2–C1 2.059 → 1.963", "C1–Si1 2.059 → 1.964", "C1–Ni1 1.886 → 1.977", "C4–Ni1 2.073 → 1.992"], "columns": "atom | place at x = 0, in Å from the defect's middle | move to x = 1, in Å | moments at x = 0 and 1, in μB | Bader charges likewise", "nearest_atoms": ["Ni1 | 0.00 0.00 0.00 | -0.05 0.03 -0.11 | 0.65 0.00 | 0.17 -0.15", "C1 | 1.58 -0.91 0.47 | -0.01 0.01 0.06 | 0.12 0.00 | -2.57 -2.77", "C2 | -0.05 1.89 0.51 | 0.01 0.01 0.03 | 0.03 0.00 | -2.72 -2.77", "C3 | -1.66 -0.90 0.50 | -0.01 -0.01 0.03 | 0.03 0.00 | -2.72 -2.77", "C4 | -0.04 0.02 -2.07 | 0.00 0.00 -0.03 | 0.00 0.00 | -2.77 -2.77", "Si1 | -0.09 -1.86 1.21 | 0.04 0.05 -0.03 | 0.01 0.00 | 2.77 2.80", "Si2 | 1.56 1.01 1.21 | -0.02 -0.06 -0.03 | 0.01 0.00 | 2.77 2.81", "Si3 | -1.67 0.96 1.20 | 0.03 -0.01 -0.02 | 0.01 0.00 | 2.81 2.80", "Si4 | 1.57 -0.90 -1.48 | -0.02 0.01 0.04 | 0.00 0.00 | 2.85 2.82", "Si5 | -0.05 1.88 -1.45 | 0.00 -0.01 0.02 | 0.00 0.00 | 2.84 2.82", "Si6 | -1.65 -0.90 -1.46 | 0.01 0.01 0.02 | 0.00 0.00 | 2.84 2.82"]}, "curves_in_HSE06": {"columns": "x | Q in u½Å | the cell's energy in eV above its own minimum, of Ni_i(+1) | of Ni_i(0). Brackets mark a point that the curve leaves out, as one charge's electrons are changing their state there or before it, and a dash one that wasn't obtained.", "points": ["-3.20 | -3.98 | 2.587 | 4.705", "-2.29 | -2.85 | 1.383 | 3.095", "-1.45 | -1.81 | 0.583 | 1.843", "-0.68 | -0.85 | 0.133 | 0.922", "0.00 | 0.00 | 0.000 | 0.347", "0.25 | 0.31 | 0.019 | 0.200", "0.50 | 0.62 | 0.076 | 0.091", "0.75 | 0.93 | 0.171 | 0.023", "1.00 | 1.24 | (0.294) | 0.000", "1.62 | 2.01 | (0.694) | 0.153", "2.21 | 2.75 | – | 0.620", "2.79 | 3.47 | – | 1.419", "3.37 | 4.19 | – | 2.620"]}, "host_crystal": {"primitive_cell_Å": ["3.0779 0.0000 0.0000", "-1.5390 2.6655 0.0000", "0.0000 0.0000 10.0772"], "supercell_matrix": [[0, 4, 0], [2, -1, -1], [-5, -2, 0]], "nearest_image_Å": 12.3, "means_over_directions_in_r²SCAN": {"optical_permittivity": 6.64, "static_permittivity": 10.0, "mean_longitudinal_optical_phonon_meV": 121}, "masses_of_one_band_and_valley_in_HSE06": {"electron": {"density_of_states": 0.35, "harmonic_mean": 0.34}, "hole": {"density_of_states": 1.6, "harmonic_mean": 0.68}}}, "notes_on_the_results": {"notes_with_values_in_HSE06_unless_they_name_another_method": ["In HSE06 and HISS the carrier changes its orbital on the defect between the minima. The curves keep to one orbital, so barriers beyond that change are less sure."]}, "run_times": ["HSE06 relaxation and search for lower electronic states in our DFT code, 3 runs (161 atoms): 22 to 55 s each on one H100.", "HSE06 in our DFT code: both charges' relaxations, the points of both curves, and the searches for lower electronic states (161 atoms): 222 s on one H100.", "HSE06 relaxation of the perfect supercell, and band edges in the primitive cell, in our DFT code (160 atoms): 12 s on one H200.", "HSE06 electron–phonon couplings with the band edges in our DFT code (161 atoms): 91 s on one H100.", "DD-r²SCAN in our DFT code: both charges' relaxations, the points of both curves, and the searches for lower electronic states (161 atoms): 385 s on one H100.", "DD-r²SCAN relaxation of the perfect supercell, and band edges in the primitive cell, in our DFT code (160 atoms): 13 s on one H200.", "HISS in our DFT code: both charges' relaxations, the points of both curves, and the searches for lower electronic states (161 atoms): 267 s on one H100.", "HISS relaxation of the perfect supercell, and band edges in the primitive cell, in our DFT code (160 atoms): 33 s on one H200.", "r²SCAN in our DFT code: both charges' relaxations, the points of both curves, and the searches for lower electronic states (161 atoms): 1,554 s on 32 vCPUs (AMD EPYC 9755).", "r²SCAN relaxation of the perfect supercell, and band edges in the primitive cell, in our DFT code (160 atoms): 26 s on 32 vCPUs (AMD EPYC)."]}